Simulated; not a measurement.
{"formula": "Ca5PdAu2", "space_group": "Pbam", "property": "orbital make-up of the electronic states", "method": {"name": "r²SCAN, with Löwdin's projections of the states", "program": "our DFT code", "known_error": "In our tests on 61 crystals, our DFT code and VASP agreed within 0.05 eV on a centre and 1 point on a share nine times in ten, but another choice of orbitals often changes a share by 10 to 60% of itself, and typically moves a centre by 0.1 eV, or by 0.3 for an early metal's d and 0.7 for a metal's p."}, "notes": ["Our DFT code projects the states on free atoms' orbitals, made orthogonal by Löwdin's method, and our own script averages over energy, so counts and shares are approximate.", "A shell's centre is the mean energy of the middle 80% of its filled states, over all its element's atoms, and its marks are the means around their 10% and 90% points. Its count includes its share of the bonds, so a formally empty shell has one too.", "Energies are from the Fermi level, and states are counted down to −12 eV. A shell may have gaps between its marks, so its centre is a mean and needn't be a level. Weight in a distant band can pull a mark far out, and the centre too.", "Densities of states are of both spins, and are converged to about 5%, except beside narrow peaks and in dips. Those at the Fermi level are averaged over about 0.1 eV, so beside a steep edge they take in its tail.", "The empty d shell of Ca is projected on for the shares, and not for the counts.", "The d shell of Ca is wide enough to take in part of the neighbours' states, so its weight at the Fermi level can be too high.", "These states are calculated without spin–orbit coupling, which would split Au 5d."], "caution": "Some of these results are doubtful; see the notes after them.", "structure": {"cell": {"a": 7.851, "b": 12.69, "c": 4.445}, "sites": [["Ca", "2a", 0, 0, 0], ["Ca", "4g", 0.1666, 0.2989, 0], ["Ca", "4h", 0.1736, 0.5918, 0.5], ["Pd", "2c", 0, 0.5, 0], ["Au", "4h", 0.0418, 0.8285, 0.5]], "relaxed_in": "r²SCAN", "starting_structure": "a calculated one from the Alexandria database"}, "values": {"filled_shells": {"Pd 4d": {"electrons_per_atom": 9.7, "centre_eV": -3.2, "lower_mark_eV": -3.4, "upper_mark_eV": -3.1}, "Au 5d": {"electrons_per_atom": 9.9, "centre_eV": -4.74, "lower_mark_eV": -4.9, "upper_mark_eV": -4.5}}, "states_at_the_fermi_level_per_eV_per_atom": 0.51, "mean_states_per_eV_per_atom_in_ranges_from_the_fermi_level": {"−1.5 to 0 eV": 0.44, "−0.3 to 0 eV": 0.47, "0 to 0.3 eV": 0.53, "0 to 1.5 eV": 0.83}, "shares_at_the_fermi_level_percent": {"Ca 3d": 50, "Au 5d": 1, "Pd 4d": 1, "the rest": 48}, "states_at_the_fermi_level_per_eV_per_atom_of_its_element": {"Ca 3d": 0.41, "Pd 4d": 0.043, "Au 5d": 0.031}}, "ground_state": {"method": "r²SCAN", "program": "our DFT code", "energy_above_hull_meV_per_atom": 26, "magnetic_order": "none"}, "notes_on_the_results": {"notes": ["Within 1.5 eV of the Fermi level the density of states, per eV and atom and averaged over about 0.1 eV, is highest (1.17) at +1.30 eV. Within 1.5 eV of the Fermi level it is lowest (0.30) at −0.55 eV.", "The rest of the states lies in shells that aren't named, such as most elements' outer s, or in no orbital, as between the atoms. At the Fermi level it is so large that the named shells are a poor description. Most metals' empty p shells aren't projected on, so their neighbours' counts and shares take in part of that weight."]}, "run_times": {"this_property": ["Our DFT code, r²SCAN single point with density of states, 2 runs (16 atoms, 120 k-points, 810-point k-mesh for the density of states): 77 to 84 s each on 16 vCPUs (Intel Xeon).", "Of these, the runs added for the analysis of the shells (methods run: r²SCAN) used 22 vCPU-minutes.", "Of these, the runs added for the analysis of the Fermi level (methods run: r²SCAN) used 21 vCPU-minutes.", "A calculation may also rest on runs that weren't added for it."]}}